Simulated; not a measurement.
{"formula": "SrPrIO6", "space_group": "P-31c", "property": "band gap", "method": {"name": "HSE06, without phonons or spin–orbit coupling, but for the values that name the coupling", "program": "our DFT code", "known_error": "In our tests on crystals other than halides to which it gave 4 to 6 eV, HSE06 missed 14 measured band gaps by 0.4 eV on average, nearly always too narrow, and 28 edges of absorption by as much, either way."}, "notes": ["Real 4f levels can lie within the gap, and absorb light below it.", "The remaining notes are on the crystal's structure and ground state.", "Pr is calculated as trivalent, with its 4f electrons held in the core, so their moment and levels are left out. Its PAW file is pslibrary's, regenerated with an added f projector that was set by agreement with VASP.", "Pr's filled 4f level can really lie above the anions' bands, and narrow the gap greatly. Pr₂O₃'s measured optical gap is 3.9 eV (quoted by Boust et al., arXiv:2110.00400), while in our test HSE06 gave 5.3 with Pr's 4f shell frozen.", "The ground state's values with spin–orbit coupling are our DFT code's without it, plus the changes that VASP finds in r²SCAN, since our DFT code can't add it with our PAW files that hold 4f electrons in the core."], "caution": "Some of these results are doubtful; see the notes after them.", "structure": {"cell": {"a": 5.844, "c": 9.6}, "sites": [["Sr", "2b", 0, 0, 0], ["Pr", "2c", "1/3", "2/3", 0.25], ["I", "2d", "2/3", "1/3", 0.25], ["O", "12i", 0.0656, 0.4018, 0.639]], "relaxed_in": "r²SCAN", "starting_structure": "a calculated one from the Alexandria database"}, "values": {"band_gap_eV": 4.47, "gap_type": "direct", "valence_top_at": "Γ", "conduction_bottom_at": "Γ", "least_direct_gap_eV": 4.47, "band_gap_with_spin_orbit_eV": 4.47, "least_direct_gap_with_spin_orbit_eV": 4.47}, "ground_state": {"method": "r²SCAN", "program": "our DFT code", "energy_above_hull_meV_per_atom": 76, "band_gap_eV": 3.33, "band_gap_with_spin_orbit_eV": 3.32, "magnetic_order_without_4f_moments": "none"}, "notes_on_the_results": {"notes": ["Spin–orbit coupling doesn't change the gap in VASP's r²SCAN on this structure, and so is taken not to change HSE06's. That is only an estimate. The least direct gap with it is estimated in the same way. The coupling can't be added in our DFT code, since our PAW files with 4f electrons in the core are only scalar-relativistic."]}, "run_times": {"this_property": ["Our DFT code, HSE06 single point with band energies (18 atoms, 32 k-points, bands at 2 k-points): 44 s on 16 vCPUs (Intel Xeon)."]}}